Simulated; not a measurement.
{"formula": "Pd2MnSn", "space_group": "Fm-3m", "property": "relaxed structure and ground state", "method": {"name": "optB86b-vdW", "program": "VASP 6.6.1", "in_general": "The crystal is relaxed with density functional theory in VASP, a plane-wave PAW code, using optB86b-vdW, a nonlocal van der Waals functional, with spin. DFT starts from a learned potential's guess (PET-MAD or PET-OMat) where that lies near the starting structure, and from the starting structure too where the guess goes far. A few collinear magnetic orders are tried wherever a moment survives, and the relaxation keeps the starting symmetry unless such an order lowers it. All this is at 0 K, for perfectly ordered crystals, without zero-point energy, spin–orbit coupling or a Hubbard U. VASP gives the energies, forces and stresses, and our own optimiser moves the atoms and the cell, with the stress corrected for the finite cutoff.", "caveats": ["This functional's exchange is a GGA's, which makes a magnetic insulator's gap far too narrow, or closes it. In our test rev-vdW-DF2 gave NiCl₂ 1.0 eV, where HSE06 gave 4.2."]}, "notes": ["This functional's exchange is a GGA's, which makes a magnetic insulator's gap far too narrow, or closes it. In our test rev-vdW-DF2 gave NiCl₂ 1.0 eV, where HSE06 gave 4.2."], "structure": {"cell": {"a": 6.368}, "sites": [["Pd", "8c", 0.25, 0.25, 0.25], ["Mn", "4a", 0, 0, 0], ["Sn", "4b", 0.5, 0.5, 0.5]], "relaxed_in": "optB86b-vdW", "starting_structure": "a measured one from the Crystallography Open Database", "before_relaxation": {"space_group": "Fm-3m", "cell": {"a": 6.383}, "sites": [["Pd", "8c", 0.25, 0.25, 0.25], ["Mn", "4a", 0, 0, 0], ["Sn", "4b", 0.5, 0.5, 0.5]]}}, "values": {"volume_Å3_per_atom": 16.14, "density_g_per_cm3": 9.94, "formation_energy_eV_per_atom": -0.384, "band_gap_eV": 0.0, "magnetic_order": "ferromagnetic", "net_spin_moment_μB_per_formula_unit": 4.13, "largest_atomic_spin_moment_μB": 3.9}, "measured": ["Measured at an unlisted temperature: a = 6.383 Å (Physica Status Solidi, Sectio A: Applied Research 3, 959, 1970; COD 1538726). The relaxed volume is 0.7% smaller."], "notes_on_the_results": {"notes": ["Relaxed Pd₂MnSn: space group Fm-3m, 4 atoms in the primitive cell, 16.14 Å³ per atom, 9.94 g/cm³", "Neighbours: Pd has 4 Mn at 2.76 Å, 4 Sn at 2.76 Å and 6 Pd at 3.18 Å. Mn has 8 Pd at 2.76 Å and 6 Sn at 3.18 Å. Sn has 8 Pd at 2.76 Å and 6 Mn at 3.18 Å.", "Formation energy: −0.384 eV per atom, from fcc Pd (space group Fm-3m, ferromagnetic in optB86b-vdW, unlike the real metal), antiferromagnetic γ-Mn (space group I4/mmm, not its usual form) and white Sn (space group I4_1/amd; optB86b-vdW puts this form 23 meV per atom lower than grey Sn).", "Magnetism: ferromagnetic, with a net moment of 4.13 μB per formula unit (μ₀M = 0.746 T). The moments within atomic spheres, whose radii are about 0.4 of each atom's shortest bond and so grow with it, are Pd 0.09, Mn 3.90, Sn −0.03 μB.", "This is the lowest state found from five collinear starts. On the structure relaxed from parallel spins, rougher runs with fewer k-points give the states these energies in meV per Mn, by the share of Mn–Mn pairs that are opposed: parallel, 0; 2/3 at 4.51 Å and 1/3 at 6.37 Å, +31; 1/4 at 4.51 Å and half at 6.37 Å, +37; half at 4.51 Å and all at 6.37 Å, +41. With each relaxed and with the full k-points, the best other state of short period lies 39 meV per Mn higher. An order that turns over less often, as with two layers up and two down, or unevenly, as with one spin in four, lies closer to parallel spins, at +31 meV per Mn in the rougher runs, but isn't counted as the best other state. The list leaves out further states, from +67 up.", "Band gap (optB86b-vdW): none, so it is a metal. The density of states at the Fermi level, averaged over about 0.1 eV, is 0.44 per eV per atom. Its spin polarisation is 14%, in favour of the minority spin."]}, "run_times": {"this_calculation": ["VASP, optB86b-vdW single point, 7 runs (spin-polarised): from 25 s (4 atoms, 432 k-points, light settings) to 4.3 min (8 atoms, 256 k-points, light settings) on 16 vCPUs, summing to 12 min.", "VASP, optB86b-vdW single point, 2 runs (16 atoms, 128 k-points, spin-polarised, light settings): 2.4 to 3.4 min each on 32 vCPUs (AMD EPYC).", "The learned potential PET-OMat, finite-difference Hessian to precondition DFT's relaxation, 4 runs: from 8 s to 12 s (both of those: 4 atoms) on 4 vCPUs (AMD EPYC), summing to 38 s.", "VASP, optB86b-vdW relaxation, 4 runs (spin-polarised, 3 steps): from 96 s (4 atoms, 7×7×7 k-mesh) to 8.4 min (8 atoms, 196 k-points) on 16 vCPUs, summing to 20 min.", "VASP, optB86b-vdW single point with band energies (4 atoms, 12×12×12 k-mesh, bands at 72 k-points, spin-polarised): 2.2 min on 16 vCPUs (AMD EPYC).", "Together these used 12 vCPU-hours."]}}